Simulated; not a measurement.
{"formula": "Ba(BF4)2", "space_group": "C2/m", "property": "relaxed structure and formation energy", "method": {"name": "r²SCAN", "program": "dft", "known_error": "On oxides and halides in our tests, it missed measured formation enthalpies by 0.07 eV per atom and volumes by 1% on average. Its competing phases and elements may have used any of our builds. Put on one zero, their energies agreed within 0.13 meV per atom in nine of ten, but about one magnetic run in fifty ended in another state."}, "notes": ["A learned potential took the relaxation's first steps, and DFT finished it. No distortion of lower symmetry was looked for, except any that an order of spins or orbitals brings, so the crystal may be unstable against one.", "The hull is built from a list of measured and predicted phases of these elements, in the same method. Most of those were relaxed by a learned potential and then loosely by DFT, which in a few left the potential's cell as it was.", "A label such as F1 counts that element's sites, in the structure's order.", "The formation energy is relative to bcc Ba, α-rhombohedral B and F₂ molecules.", "Our list of phases has no other structure of this formula, so none was compared.", "The gap of a halide in r²SCAN is typically 25 to 35% too narrow, by our tests."], "values": {"formation_energy_eV_per_atom": -3.501, "energy_above_hull_meV_per_atom": 0, "cohesive_energy_eV_per_atom": 5.45, "band_gap_eV": 9.16, "gap_is_direct": false, "least_direct_gap_eV": 9.18, "density_g_per_cm3": 3.73, "volume_Å3_per_atom": 12.6, "magnetic_order": "none", "dimensions_of_bonding": 3, "is_polar": false, "nearest_neighbours_Å": {"B–F": 1.39, "Ba–F": 2.69}, "neighbours": {"Ba": "10 F (2 at 2.69, 4 at 2.76 and 4 at 2.88 Å) [4 more F at 3.35 Å]", "B": "4 F (1 at 1.39, 2 at 1.40 and 1 at 1.42 Å)", "F1": "1 B at 1.39 Å and 1 Ba at 2.69 Å", "F2": "1 B at 1.42 Å and 2 Ba at 2.88 Å", "F3": "1 B at 1.40 Å and 1 Ba at 2.76 Å"}, "lowest_mixture_of_other_formulas": [{"formula": "Ba(BF4)F", "space_group": "Pmn2_1", "share_of_atoms": 0.636, "formation_energy_eV_per_atom": -3.652, "structure_is_from": "our own calculations"}, {"formula": "BF3", "space_group": "P2_1/c", "share_of_atoms": 0.364, "formation_energy_eV_per_atom": -2.998, "structure_is_from": "the Materials Project"}], "energy_above_that_mixture_meV_per_atom": -87}, "measured": ["Measured at 200 K: a = 12.513 Å, b = 5.013 Å, c = 4.763 Å and β = 111.85° (Bunič et al., Acta Crystallographica C, 2007; COD 2016138). The relaxed volume is 0.1% smaller. In the measured cell, the relaxed fractional coordinates put every atom within 0.04 Å of its measured place.", "Measured: volume 12.61 Å³/atom (200 K, diffraction)."], "structure": {"cell": {"a": 12.531, "b": 5.024, "c": 4.746, "beta": 111.95}, "sites": [["Ba", "2a", 0, 0, 0], ["B", "4i", 0.3481, 0, 0.2873], ["F", "4i", 0.2293, 0, 0.1421], ["F", "4i", 0.4004, 0, 0.0686], ["F", "8j", 0.1153, 0.2711, 0.5345]], "relaxed_in": "r²SCAN", "before_relaxation": {"source": "a measured one from the Crystallography Open Database", "space_group": "C2/m", "cell": {"a": 12.513, "b": 5.013, "c": 4.763, "beta": 111.85}, "sites": [["Ba", "2a", 0, 0, 0], ["B", "4i", 0.3469, 0, 0.2916], ["F", "4i", 0.2296, 0, 0.1493], ["F", "4i", 0.399, 0, 0.0727], ["F", "8j", 0.1154, 0.2718, 0.5323]]}}, "notes_on_the_results": {"notes": ["Through its 10 F, Ba shares edges with 2 Ba, and corners with 10 B. Through its 4 F, B shares corners with 5 Ba.", "The relaxed crystal is itself among the listed phases, one from the Materials Project, and the Materials Project or the COD lists a sample in its space group.", "No moments survive from a start with parallel spins.", "The band gap is indirect, from the zone-boundary point k = (0, 0, 0.5) to Γ. The least direct gap lies at Γ. Here k is in the reciprocal axes of the conventional cell."]}, "run_times": {"relaxation_and_ground_state": ["r²SCAN single point, 2 runs (11 atoms): 7 s (64 k-points, spin-polarised) and 11 s (256 k-points) on 4 vCPUs (AMD EPYC).", "r²SCAN relaxation (11 atoms, 64 k-points, 5 steps): 8 s on 4 vCPUs (AMD EPYC).", "r²SCAN single point with band energies, 2 runs (11 atoms, 64 k-points): 6 s (bands at 16 k-points) and 16 s (bands at 115 k-points) on 4 vCPUs (AMD EPYC).", "Together these used 3.2 vCPU-minutes."]}}